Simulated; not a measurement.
{"formula": "Y2Si3", "space_group": "Imm2", "property": "optical response and colour of a metal", "method": {"name": "r²SCAN", "program": "dft", "known_error": "In our tests on 21 metals, its reflectance near 633 nm missed the measured one by 4 percentage points in the median, but by 19 to 28 in copper, TiN and AuAl₂, and in an earlier test by 38 in VN."}, "notes": ["The spectrum is that of independent particles, without local fields or spin–orbit coupling. The free electrons' damping isn't calculated, but taken as 0.1 eV. The transitions between bands are smeared by 0.1 eV, and their lifetimes, which would smooth peaks and dips, are left out.", "A reflectance is a flat surface's at normal incidence, and the colour is that of its mirror reflection in daylight. They and ε are means over polarisations. The film is free-standing and has that mean ε, and the sunlight is AM1.5G. The sphere is far smaller than the wavelength, and a value for a range is a mean over photon energy.", "The lowest plasmon is taken as the first energy at which ε₁ rises through zero with an ε₂ under 2, or under 5 if that zero is sharp. The strongest peak of energy loss can lie far higher. Over 8 eV ε₁ often grazes zero, so the plasmon can be many eV wide, and another zero could have counted. Its energy hasn't been tested against measurement."], "caution": "The crystal's structure or ground state is in some doubt; see the notes after the results.", "structure": {"cell": {"a": 3.86, "b": 4.04, "c": 13.783}, "sites": [["Y", "2a", 0, 0, 0], ["Y", "2b", 0, 0.5, 0.2545], ["Si", "2a", 0, 0, 0.4256], ["Si", "2a", 0, 0, 0.5935], ["Si", "2b", 0, 0.5, 0.8264]], "relaxed_in": "r²SCAN", "starting_structure": "a calculated one from the Alexandria database"}, "values": {"unscreened_plasma_energy_of_free_electrons_eV": 2.53, "least_unscreened_plasma_energy_over_polarisations_eV": 1.9, "polarisation_of_plasmon_and_onset": "along b", "lowest_plasmon_eV": 15.67, "interband_onset_eV": null, "reflectance_percent": {"450 nm": 46, "550 nm": 48, "633 nm": 50, "650 nm": 50}, "permittivity_at_633_nm": {"ε1": 4.5, "ε2": 19}, "interband_ε2": {"0.5 eV": 30, "0.75 eV": 36, "1 eV": 28, "1.25 eV": 22, "1.5 eV": 19, "2 eV": 19, "3 eV": 15, "5 eV": 10}, "colour_CIELAB": {"L*": 75, "a*": 1, "b*": 1, "C*": 2}, "sunlight_absorbed_by_an_opaque_piece_percent": 49, "daylight_through_a_10_nm_film_percent": 25, "width_of_hyperbolic_range_eV": 0.0, "absorption_of_a_small_sphere_in_water_um2_per_um3": {"400 to 700 nm": 14, "700 to 1350 nm": 5.5}, "mean_interband_ε2_from_800_to_2500_nm": 28}, "ground_state": {"method": "r²SCAN", "program": "dft", "energy_above_hull_meV_per_atom": 88, "magnetic_order": "none"}, "notes_on_the_results": {"notes": ["The free electrons' plasma energy is 2.53 eV (2.6 along a, 3.0 along b and 1.9 along c). The plasmon is given for light polarised along b, where the crystal conducts best. That polarisation's ε₁ first rises through zero at 0.59 eV, but with an ε₂ of 44 that is too damped to count as a plasmon. The lowest zero that is sharp, or has little loss, is the plasmon at 15.67 eV.", "For light polarised along b, the ε₂ of the transitions between bands is already over 1 at 0.3 eV, the lowest energy that is looked at, so no onset is given. A clear window, in which it stays under 1 just above the plasmon, is looked for only where the plasmon lies under 5 eV.", "At 633 nm, depending on the polarisation, it reflects 54% along a, 45% along b and 50% along c, a contrast of 8 points by the unrounded values.", "The absorption of a small sphere of it in water has no strong, clear peak between 0.5 and 5 eV, but rises to 50 μm² per μm³ by 5 eV. The sphere's plasmon needs ε₁ near −3.5 and a small ε₂.", "From 3.63 eV to 5.25 eV, ε₁ is negative for one polarisation and positive for another, and that is the widest of several such stretches. But to count as hyperbolic it has to be larger in size than ε₂ in both, and no such range is 0.05 eV wide. Within that stretch it comes nearest at 3.91 eV, where ε is −3.5 + 13i along a, 2.4 + 8.6i along b and −0.51 + 14i along c.", "The remaining notes are on the crystal's structure and ground state.", "Another structure of this formula, one built by analogy with a form of Tb₂Si₃, in space group Cmcm, lies 44 meV per atom below the crystal."]}, "run_times": {"this_property": ["r²SCAN single point with independent-particle optics (5 atoms, 576 k-points, 60 bands, k·p interpolation between the k-points): 47 s on 4 vCPUs (AMD EPYC)."]}}